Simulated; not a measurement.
{"formula": "HfZr3Zn2", "space_group": "P4/mmm", "property": "Bader charges", "method": {"name": "r²SCAN, with Bader's analysis of the density", "program": "our DFT code", "known_error": "In our tests on over 100 crystals, our DFT code's and VASP's mean charges of an element differed by 0.01 e in the median, and by about 0.3 e at most, in perchlorates, where our DFT code's match a calculation with all the electrons."}, "notes": ["Sites are numbered by element in the order of the structure's list, and are given only where an element's atoms differ by 0.05 e or more.", "A Bader charge is not an oxidation state: in a salt it's usually smaller, and in an alloy it also counts how the atoms share the space.", "Our own script averages the atoms' charges, and gives any maximum of the density on a bond between two like atoms of a non-metal or metalloid to those atoms.", "Electrons between the atoms, as in an electride, count as an atom's unless the density has a maximum there.", "The values leave out spin–orbit coupling."], "values": {"mean_charges_e": {"Hf": 0.04, "Zr": 0.73, "Zn": -1.11}, "charges_of_unlike_sites_e": {"Zr1": 1.1, "Zr2": 0.54}, "mean_basin_volumes_Å3": {"Hf": 22.4, "Zr": 18.8, "Zn": 20.5}}, "structure": {"cell": {"a": 3.213, "c": 11.616}, "sites": [["Hf", "1a", 0, 0, 0], ["Zr", "1d", 0.5, 0.5, 0.5], ["Zr", "2h", 0.5, 0.5, 0.1877], ["Zn", "2g", 0, 0, 0.3462]], "relaxed_in": "r²SCAN", "starting_structure": "a calculated one from the Alexandria database"}, "ground_state": {"method": "r²SCAN", "program": "our DFT code", "energy_above_hull_meV_per_atom": 28, "magnetic_order": "none"}, "run_times": {"this_property": ["Our DFT code, r²SCAN single point with Bader charges (6 atoms, 726 k-points): 19 s on 4 vCPUs (AMD EPYC)."]}}